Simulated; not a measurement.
{"formula": "MgAgAu2Zn", "space_group": "P2_1/m", "property": "Mössbauer parameters", "of": {"nucleus": "197Au"}, "method": {"name": "r²SCAN", "program": "dft", "known_error": "Those of linear gold(I) were 11 to 38% too small, and those of square-planar gold(III) up to 1.9 mm/s off, most of all where the measured one is near zero."}, "notes": ["Spin–orbit coupling is left out, which can move the gradients at and beside Au. In our tests it moved some heavy elements' by next to nothing, and Bi's in Bi₂Se₃ by over half.", "The line was fitted to shifts from −1.47 to +2.45 mm/s, so one outside that range may be further off."], "caution": "Some of these results are doubtful; see the notes after them.", "structure": {"cell": {"a": 5.985, "b": 4.2, "c": 6.707, "beta": 96.15}, "sites": [["Mg", "2e", 0.06, 0.25, 0.3316], ["Ag", "2e", 0.255, 0.25, 0.7638], ["Au", "2e", 0.6653, 0.25, 0.5184], ["Au", "2e", 0.8222, 0.25, 0.9361], ["Zn", "2e", 0.4638, 0.25, 0.1475]], "relaxed_in": "r²SCAN", "starting_structure": "a calculated one from the Alexandria database"}, "values": {"sites": {"Au1": {"isomer_shift_mm_per_s": null, "quadrupole_splitting_mm_per_s": -0.74, "Vzz_1e21_V_per_m2": -6.33, "asymmetry": 0.8, "Vzz_axis": "along its bonds to Au and Zn"}, "Au2": {"isomer_shift_mm_per_s": null, "quadrupole_splitting_mm_per_s": -0.58, "Vzz_1e21_V_per_m2": -5.33, "asymmetry": 0.33, "Vzz_axis": "at 37° to its shortest bond (to Zn)"}}}, "ground_state": {"method": "r²SCAN", "program": "dft", "energy_above_hull_meV_per_atom": 44, "magnetic_order": "none"}, "notes_on_the_results": {"notes": ["The parameters are for atoms at rest. Velocities are for the γ ray of 77.3 keV. The splitting has the sign of eQVzz, for the ground level's tabulated quadrupole moment Q of +547 mb (Stone, IAEA, INDC(NDS)-0833, 2021). A site's number counts its element's sites in the structure's order.", "At Au1 the isomer shift comes out as +2.77 mm/s.", "At Au1, a coarser mesh of k-points changes the quadrupole splitting by 0.05 mm/s.", "At Au2 the isomer shift comes out as +2.40 mm/s.", "By Löwdin's projections in the DFT code, Au1's d orbitals hold 9.80 electrons, and dxy + dx²−y² − (dxz + dyz)/2 − dz² is +0.01, with z along the axis of Vzz; Au2's d orbitals hold 9.79 electrons, and dxy + dx²−y² − (dxz + dyz)/2 − dz² is 0.00, with z along the axis of Vzz. These counts move charge from anions to cations, so they compare only between sites with like neighbours, and to about 0.03 electron. A positive imbalance makes Vzz more positive, but uneven p orbitals, which aren't counted, often outweigh it.", "The isomer shift is against a source in Pt, from the density at the nucleus by a straight line that is fitted to the measured shifts of 12 sites. It misses those by nearly a fifth of their range, so the shift isn't given as a value."]}, "run_times": {"this_property": ["r²SCAN single point with electric field gradients (10 atoms, 2,340 k-points): 83 s on 16 vCPUs (Intel Xeon).", "r²SCAN single point with electric field gradients on a coarser k-mesh as a check (10 atoms, 1,100 k-points): 86 s on 4 vCPUs (Intel Xeon).", "r²SCAN single point (10 atoms, 504 k-points): 20 s on 16 vCPUs (AMD EPYC).", "Together these used 33 vCPU-minutes."]}}